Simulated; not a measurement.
{"formula": "ZrAg5", "space_group": "C2/m", "property": "optical response and colour of a metal", "method": {"name": "r²SCAN", "program": "dft", "known_error": "In our tests on 21 metals, its reflectance near 633 nm missed the measured one by 4 percentage points in the median, but by 19 to 28 in copper, TiN and AuAl₂, and in an earlier test by 38 in VN."}, "notes": ["The spectrum is that of independent particles, without local fields or spin–orbit coupling. The free electrons' damping isn't calculated, but taken as 0.1 eV. The transitions between bands are smeared by 0.1 eV, and their lifetimes, which would smooth peaks and dips, are left out.", "A reflectance is a flat surface's at normal incidence, and the colour is that of its mirror reflection in daylight. They and ε are means over polarisations. The film is free-standing and has that mean ε, and the sunlight is AM1.5G. The sphere is far smaller than the wavelength, and a value for a range is a mean over photon energy.", "r²SCAN puts the filled d bands of Ag too high, so any transitions from them begin too low, in a true metal by some tenths of an eV.", "The lowest plasmon is taken as the first energy at which ε₁ rises through zero with an ε₂ under 2, or under 5 if that zero is sharp. The strongest peak of energy loss can lie far higher. Over 8 eV ε₁ often grazes zero, so the plasmon can be many eV wide, and another zero could have counted. Its energy hasn't been tested against measurement."], "caution": "The crystal's structure or ground state is in some doubt; see the notes after the results.", "values": {"unscreened_plasma_energy_of_free_electrons_eV": 5.03, "least_unscreened_plasma_energy_over_polarisations_eV": 3.92, "polarisation_of_plasmon_and_onset": "in the direction in which the crystal conducts best", "lowest_plasmon_eV": 9.37, "interband_onset_eV": null, "reflectance_percent": {"450 nm": 55, "550 nm": 60, "633 nm": 63, "650 nm": 63}, "permittivity_at_633_nm": {"ε1": -7.9, "ε2": 17}, "interband_ε2": {"0.5 eV": 61, "0.75 eV": 49, "1 eV": 37, "1.25 eV": 28, "1.5 eV": 23, "2 eV": 16, "3 eV": 9.3, "5 eV": 5.4}, "plasmonic_quality_−ε1/ε2_at_633_nm": 0.47, "colour_CIELAB": {"L*": 82, "a*": 0, "b*": 5, "C*": 5}, "sunlight_absorbed_by_an_opaque_piece_percent": 35, "daylight_through_a_10_nm_film_percent": 28, "width_of_hyperbolic_range_eV": 0.0, "absorption_of_a_small_sphere_in_water_um2_per_um3": {"400 to 700 nm": 21, "700 to 1350 nm": 4.7}, "mean_interband_ε2_from_800_to_2500_nm": 38}, "structure": {"cell": {"a": 9.819, "b": 2.928, "c": 8.345, "beta": 115.56}, "sites": [["Zr", "2a", 0, 0, 0], ["Ag", "2c", 0, 0, 0.5], ["Ag", "4i", 0.3302, 0, 0.1724], ["Ag", "4i", 0.334, 0, 0.6606]], "relaxed_in": "r²SCAN", "starting_structure": "a calculated one from the Alexandria database"}, "ground_state": {"method": "r²SCAN", "program": "dft", "energy_above_hull_meV_per_atom": 57, "magnetic_order": "none"}, "notes_on_the_results": {"notes": ["The free electrons' plasma energy is 5.03 eV (6.4 along b, 4.5 at 43° from c and 3.9 at 17° from a). The plasmon is given for light polarised in the direction in which the crystal conducts best. That polarisation's ε₁ first rises through zero at 4.09 eV, but with an ε₂ of 7.6 that is too damped to count as a plasmon. The lowest zero that is sharp, or has little loss, is the plasmon at 9.37 eV.", "For light polarised in the direction in which the crystal conducts best, the ε₂ of the transitions between bands is already over 1 at 0.3 eV, the lowest energy that is looked at, so no onset is given. A clear window, in which it stays under 1 just above the plasmon, is looked for only where the plasmon lies under 5 eV.", "At 633 nm, by axis, ε is −14 + 14i along b, −9.1 + 19i at 36° from c and −0.85 + 18i at 11° from a. Depending on the polarisation, the reflectance runs from 53 to 72%, a contrast of 18 points by the unrounded values.", "The absorption of a small sphere of it in water has no strong, clear peak between 0.5 and 5 eV, but rises to 93 μm² per μm³ by 5 eV. The sphere's plasmon needs ε₁ near −3.5 and a small ε₂.", "From 5.38 eV to 5.59 eV, ε₁ is negative for one polarisation and positive for another, and that is the widest of several such stretches. But to count as hyperbolic it has to be larger in size than ε₂ in both, and no such range is 0.05 eV wide. Within that stretch it comes nearest at 5.48 eV, where ε is −2.5 + 5.1i along b and 0.31 + 5.1i at 53° from c.", "The remaining notes are on the crystal's structure and ground state.", "Another structure of this formula, one from Alexandria in space group P4/mmm, lies 9 meV per atom below the crystal."]}, "run_times": {"this_property": ["r²SCAN single point with independent-particle optics (6 atoms, 600 k-points, 94 bands, k·p interpolation between the k-points): 1.9 min on 4 vCPUs (AMD EPYC)."]}}